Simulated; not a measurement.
{"film": "amorphous InGaZnO₄ of low density (4.75 g/cm³)", "defect": "one Cl in place of an O", "series": "Cl atoms in place of O in amorphous InGaZnO₄ of low density (4.75 g/cm³), from site to site", "method": "Plane-wave PAW DFT in our DFT code, at the one k-point (¼, ¼, ¼) and at the film's own fixed lattice. r²SCAN found the structures, with the middle of a smooth cutoff at 330 eV in the searches and then at 540 eV. HSE06, DD-PBE0 and HISS are single points at those structures, at 510 eV. DD-PBE0 has 1/ε∞ = 0.337 of exact exchange, by the film's calculated ε∞, and HISS is a double range-separated hybrid. An even number of electrons was relaxed without spin, and then tested for a lower magnetic state in r²SCAN, but not in the hybrids. \"HSE06, relaxed\" is no single point, but has each structure converged again in HSE06. At each charge DFT relaxed starting structures about the site. Where a first round of those gave a form of the wanted sort, with an even number of electrons, a learned potential proposed more. The lowest form of that sort was taken, which needn't be the lowest in the cell. Where hops were searched, it then settled, step by step, into any lower minimum that it reaches with its charge kept, either over less than 0.2 eV or, if that minimum is no hop away, by a way no higher than its lowest hop. The film wasn't annealed about it. At +1 it's the ion Cl⁻ at the chosen O's site, or within 2.5 Å of it. At −1, r²SCAN searched for a form that traps two further electrons on metals, of which one lies within 4.2 Å of that site or of the ion. Where there is none, or the level (+1/−1) lies over the conduction edge, it's a shallow donor as far as this search shows, and any such trap is at most metastable. Its starts had the ion at or beside its site, so that form and level are for an ion that has had no time to diffuse away. Parting into a neutral vacancy and a distant ion is often lower, and is estimated apart, where both were calculated. That adds the vacancy's formation energy to that of the added ion that is its cell's lowest in r²SCAN, with no interaction or barrier. Charge 0 wasn't searched, since all three traps of one electron that we tested gave it to the band in a larger cell. A hop moves the defect by over 1.5 Å, or changes which anions are bonded to each other. It keeps its charge all the way, and in r²SCAN has a barrier back of at least 0.15 eV. Ways on which the charge leaves for a band weren't aimed at, and don't count. A move of under 2.5 Å counts only if the ion both loses a metal and gains one. Changing places with an O was hardly searched. A hop may only cross the void that it's in, and leaving that can take several times as much, so the lowest doesn't show how mobile it is. Its hops were aimed at places between the film's atoms. Most leave its own site vacant, though an O may move in. Those by way of a second vacancy, which may be far lower, weren't searched. A hop's barrier is r²SCAN's highest saddle over the start, with no zero-point energy or correction for images. Where it has several, those within 0.1 eV of that one were tested too, and some lower ones, as where its prefactor is large. Its rate adds the waiting time over any of them that lengthens the wait by a quarter or more in some method. An untested one may still be the slowest. A rate is along that one way, and counts no time in any minimum but the start. A hop's end may fall further. A single hop may be undone, so these aren't the activation energies of diffusion. Climbing-image nudged elastic bands (NEBs) ran towards the likeliest neighbouring minima. A saddle was sought at each hump, and any that converged was relaxed down both sides, until saddles, or NEBs with no hump, joined the two ends, or a few rounds had run. The lowest hops found are given, with each sort of end in turn. Rates are from harmonic transition-state theory with quantum modes and no thermal expansion, times Skodje and Truhlar's tunnelling factor for a parabolic barrier. A prefactor is one saddle's rate divided by exp(−barrier/kT), so it includes the zero-point energy, which the barrier leaves out. Every method's rate has r²SCAN's prefactor, in which any other mode within 15 cm⁻¹ of zero counts as 15. The modes are the whole cell's, at the lower cutoff. Structures and charges are r²SCAN's. A way that was still unjoined after a few rounds of NEBs was dropped, unless those put it under every joined hop, in which case more were run. In, Ga and Zn count as bonded to O, F or N within 2.65, 2.35 and 2.5 Å, and to Cl within 0.35 more. Two anions are bonded within 2.1 Å, or 2.3 with Cl. A metal's count of O leaves out an added O₂. Its bond to O is broken or made if it passes that length by 0.15 Å on both sides.", "film's_making": "The film is modelled by 8 cubic, periodic and stoichiometric cells of 168 atoms, with no surface and no hydrogen of their own. A learned potential cooled each from a melt, at 10 K/ps from 1,900 to 700 K, in a swollen box that it then released, which left it less dense, with wider voids. r²SCAN relaxed the cells to zero pressure, though a cube keeps a shear stress of about 1 GPa, and aged them: it put a vacancy (neutral, and +2) or a proton at each O, or a hydride beside each metal atom, relaxed, undid that and relaxed again, and kept any form that was over 0.04 eV lower with no O–O or metal–metal bond. A wider search can still find lower ones. A sputtered or ALD film isn't made so, and its structure may differ.", "known_errors": "At 14 sites of seven such defects in two compositions, r²SCAN's search was repeated with about twice the starts and paths. Two, of F and Cl in an O's place, found lower starts and hadn't ended. Of the others' 14 lowest barriers, eight stayed within 0.05 eV, and six fell, by 3 to 23%, so a lower hop is often missed. Converged again in cells four times as large, in r²SCAN at the lower cutoff, 13 barriers moved by 0.06 eV (root mean square; 4% of their mean), and one of them by about 20%. Another, which moves 26 atoms, didn't converge there. At the same structures, 94 r²SCAN barriers, none of them O₂'s, differed in VASP by 0.05 eV (root mean square; 4% of their mean), and the oxide ion's by 9%. Against the RPA at the same structures, 131 barriers of F, Cl, N₂ and the oxide ion differed by 8% in r²SCAN, 4% in HSE06, 5% in DD-PBE0 and 14% in HISS (root mean squares, over their mean of 1.3 eV). These defects' prefactors weren't tested, and nor was the harmonic approximation.", "lab_check": "We know of no measured barrier or rate that is surely this defect's, so these values are unchecked.", "cell": {"atoms": "In24 Ga24 Zn24 O96", "side_Å": 13.98, "film's_density_g/cm³": 4.75}, "site": "cell 8, site 99 (InGaZn), an O that was chosen at random, apart from its cell's others, though its defect then led to a lower form of the cell", "charges": [{"charge": "+1", "start": {"it_is": "a chloride ion", "its_anions": [{"atom": "Cl", "its_metals_(and_how_many_O_each_has)": "Ga at 2.31 Å (3 O), In at 2.56 Å (5 O)", "Bader_charge_e": -0.65}]}, "search": "18 relaxations at neighbouring places, 12 NEBs and 9 saddles, some of which may be the same", "hops": [{"hop": "Cl moves to another place", "its_move_Å": 5.02, "its_metals": {"kept": "Ga", "lost": "In", "gained": "In"}, "from_its_site_at_the_start_and_the_end_Å": [0.5, 4.7], "an_O_ends_within_1_Å_of_where_it_was": false, "saddles_on_the_way": 2, "film's_change": {"furthest_move": "Cl by 5.02 Å", "move_over_0.5_Å": "1 Cl, 2 Ga, 1 In, 8 O and 3 Zn", "bonds_broken": "1 In–O, 2 Ga–O and 4 Zn–O", "bonds_made": "1 In–O, 2 Ga–O and 3 Zn–O"}, "saddle": {"its_unstable_mode_moves_most": "Cl", "its_anions": [{"atom": "Cl", "its_metals_(and_how_many_O_each_has)": "Ga at 2.31 Å (3 O), In at 2.69 Å (4 O)", "Bader_charge_e": -0.67}], "atoms_within_3.5_Å_of_the_moving_Cl_xyz": "Cl 0.00 0.00 0.00; Ga 1.35 0.91 1.64; In -0.58 1.14 -2.37; O 1.01 -0.60 2.56; O -0.42 -0.91 -2.76; In -1.53 -2.20 -1.56; O 1.30 2.66 1.40; O 0.34 2.85 -1.66; O -2.64 0.69 -1.97; Ga 1.68 2.95 -0.37; Zn 1.47 -1.16 -2.88; O 2.99 1.59 -0.62; O -2.33 -2.55 0.41", "imaginary_wavenumber_cm⁻¹": 49}, "end": {"it_is": "a chloride ion", "its_anions": [{"atom": "Cl", "its_metals_(and_how_many_O_each_has)": "Ga at 2.35 Å (3 O), In at 2.61 Å (4 O)", "Bader_charge_e": -0.63}]}, "end_over_the_start_eV": {"r²SCAN": 0.64, "HSE06": 0.42, "DD-PBE0": 0.43, "HISS": 0.43}, "barrier_eV": {"r²SCAN": 1.99, "HSE06": 1.94, "DD-PBE0": 2.05, "HISS": 2.15}, "barrier's_range_across_methods": {"eV": 0.22, "percent_of_their_mean": 11}, "zero-point_change_eV": -0.04, "rates": {"100 °C": {"prefactor_THz": 120.0, "log10_of_the_rate_per_second": {"r²SCAN": -12.7, "HSE06": -12.1, "DD-PBE0": -13.7, "HISS": -15.0}, "range_in_decades": 2.9}, "250 °C": {"prefactor_THz": 110.0, "log10_of_the_rate_per_second": {"r²SCAN": -5.1, "HSE06": -4.6, "DD-PBE0": -5.7, "HISS": -6.7}, "range_in_decades": 2.1}, "400 °C": {"prefactor_THz": 100.0, "log10_of_the_rate_per_second": {"r²SCAN": -0.8, "HSE06": -0.5, "DD-PBE0": -1.4, "HISS": -2.1}, "range_in_decades": 1.6}}, "notes": ["Much of the cell rearranges on the way, so its barrier and prefactor may depend strongly on the cell's size."]}], "barriers_of_the_other_hops_that_were_found,_in_r²SCAN_at_the_lower_cutoff_eV": [2.07, 2.32, 2.5], "notes": ["r²SCAN's search also met a minimum 0.18 eV under the start, with the defect 5.2 Å away and 2 of the atoms moved by over 0.5 Å.", "At the start, relaxing in HSE06 led to another structure, with a move of 0.6 Å, so that has no value."]}], "note_on_the_runs": "A run of rough relaxations has up to four, with the time of all and the steps of the longest.", "run_times": ["rough r²SCAN relaxations of a search, in our DFT code, 20 runs (168 atoms): 729 to 2,826 s each on 4 vCPUs (AMD EPYC, Intel Xeon).", "rough r²SCAN bands, with their saddles and descents, in our DFT code, 61 runs (168 atoms): 219 to 7,787 s each on 4 vCPUs (AMD EPYC, AMD EPYC 9755, Intel Xeon).", "r²SCAN saddle search and single point, in our DFT code (168 atoms): 337 s on 8 vCPUs (AMD EPYC).", "single points in HSE06, DD-PBE0, HISS, with the search for lower states, in our DFT code, 2 runs (168 atoms): 44 to 45 s each on one H100.", "HSE06 saddle search and single point, in our DFT code (168 atoms): 42 s on one H100.", "r²SCAN relaxation and single point, in our DFT code (168 atoms): 251 s on 8 vCPUs (AMD EPYC).", "HSE06 relaxation and single point, in our DFT code (168 atoms): 24 s on one H100.", "the whole cell's rough r²SCAN force constants, by finite differences, in our DFT code, 2 runs (168 atoms): 224 to 243 s each on one H100."]}